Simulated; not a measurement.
{"formula": "CrFeNi2", "space_group": "I4/mmm", "property": "relaxed structure and formation energy", "method": {"name": "r²SCAN", "program": "dft", "known_error": "On magnetic metals in our tests, it missed measured formation enthalpies by 0.08 eV per atom and volumes by 2% on average. Its competing phases and elements may have used any of our builds. Put on one zero, their energies agreed within 0.13 meV per atom in nine of ten, but about one magnetic run in fifty ended in another state."}, "notes": ["A learned potential took the relaxation's first steps, and DFT finished it. No distortion of lower symmetry was looked for, except any that an order of spins or orbitals brings, so the crystal may be unstable against one.", "The hull is built from a list of measured and predicted phases of these elements, in the same method. Most of those were relaxed by a learned potential and then loosely by DFT, which in a few left the potential's cell as it was.", "In our tests the cohesive energies of 22 transition metals missed by 0.4 eV per atom on average, and a compound carries its elements' errors in proportion.", "The states at the Fermi level are averaged over about 0.1 eV.", "The formation energy is relative to antiferromagnetic bcc Cr, ferromagnetic bcc Fe and ferromagnetic fcc Ni.", "Our list of phases has no other structure of this formula, so none was compared.", "r²SCAN puts the magnetic metals Cr, Fe and Co too low in energy beside many of their compounds, so one that has been made can seem unstable, most of all where that element is among its competing phases. In our tests, the formation energies of CoSb, Co₂P, Zr₂Co, HfCo₂, FeGe, FeSi and Cr₃Si lay about 0.1 to 0.2 eV per atom above measured ones, but those of Pt's alloys with Cr or Fe (CrPt₃, FePt, FePt₃ and Fe₃Pt) lay about as far below.", "r²SCAN can give a metal moments that are too large, or that the real one lacks, and can choose the wrong order."], "values": {"formation_energy_eV_per_atom": -0.001, "energy_above_hull_meV_per_atom": 90, "cohesive_energy_eV_per_atom": 4.37, "band_gap_eV": 0.0, "states_at_fermi_level_per_eV_per_atom": 0.42, "unenhanced_sommerfeld_coefficient_mJ_per_K2_per_mol_of_atoms": 0.98, "density_g_per_cm3": 8.19, "volume_Å3_per_atom": 11.41, "magnetic_order": "antiferromagnetic", "kind_of_order_is_decided_in_this_method": true, "net_moment_μB_per_formula_unit": 0.0, "dimensions_of_bonding": 3, "is_polar": false, "nearest_neighbours_Å": {"Cr–Ni": 2.52, "Fe–Ni": 2.52}, "neighbours": {"Cr": "8 Ni at 2.52 Å and 4 Fe at 2.53 Å [cuboctahedron]", "Fe": "8 Ni at 2.52 Å and 4 Cr at 2.53 Å [cuboctahedron]", "Ni": "4 Cr at 2.52 Å, 4 Fe at 2.52 Å and 4 Ni at 2.53 Å [cuboctahedron]"}, "shortest_distances_of_other_pairs_Å": {"Cr–Cr": 3.58, "Fe–Fe": 3.58}, "lowest_mixture_of_other_formulas": [{"formula": "FeNi3", "space_group": "Pm-3m", "share_of_atoms": 0.5, "formation_energy_eV_per_atom": -0.13, "structure_is_from": "the Materials Project"}, {"formula": "FeNi", "space_group": "P4/mmm", "share_of_atoms": 0.25, "formation_energy_eV_per_atom": -0.105, "structure_is_from": "the Materials Project"}, {"formula": "Cr", "share_of_atoms": 0.25}], "energy_above_that_mixture_meV_per_atom": 90}, "structure": {"cell": {"a": 3.582, "c": 7.118}, "sites": [["Cr", "2a", 0, 0, 0], ["Fe", "2b", 0, 0, 0.5], ["Ni", "4d", 0, 0.5, 0.25]], "relaxed_in": "r²SCAN", "before_relaxation": {"source": "a calculated one from the Alexandria database", "space_group": "I4/mmm", "cell": {"a": 3.513, "c": 7.306}, "sites": [["Cr", "2a", 0, 0, 0], ["Fe", "2b", 0, 0, 0.5], ["Ni", "4d", 0, 0.5, 0.25]]}}, "run_times": {"relaxation_and_ground_state": ["The learned potential PET-OMat, first guess at the structure, which DFT may not use (4 atoms): 6 s on 4 vCPUs (AMD EPYC).", "r²SCAN single point, 27 runs: from 7 s (4 atoms, 200 k-points, spin-polarised) to 70 s (8 atoms, 968 k-points, spin-polarised) on 4 vCPUs (Intel Xeon), summing to 9.9 min.", "r²SCAN single point, 2 runs (spin-polarised, light settings): 15 s (8 atoms, 512 k-points) and 19 s (16 atoms, 256 k-points) on 16 vCPUs (Intel Xeon).", "r²SCAN relaxation, 3 runs (4 atoms, spin-polarised): from 13 s (800 k-points, 2 steps) to 32 s (800 k-points, 8 steps) on 4 vCPUs (Intel Xeon), summing to 68 s.", "r²SCAN relaxation, 6 runs (spin-polarised): from 13 s (8 atoms, 432 k-points, 6 steps) to 35 s (4 atoms, 4,800 k-points, 5 steps) on 16 vCPUs (Intel Xeon), summing to 2.5 min.", "r²SCAN single point with band energies (8 atoms, 968 k-points, bands at 234 k-points, spin-polarised): 14 s on 16 vCPUs (Intel Xeon).", "Together these used 97 vCPU-minutes."]}}